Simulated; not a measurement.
{"material": "amorphous SiO₂/largely crystalline HfO₂ with an oxide layer of 75% Dy and 25% Sc", "family": "dipole layers between amorphous silica and largely crystalline hafnia", "design": {"dopant": "Sc", "codopant": "Dy", "share": 75}, "added_cations_1e14_per_cm2": {"Dy": 5.44, "Sc": 1.81}, "method": "Learned potentials made this structure. NEP89 quenched the two films, and PET-MAD relaxed them, and then, with every mass set to 25 u, melted the middle of the stack at 5000 K, held it at 3200 K for 4.5 ps, cooled it to 1400 K in 9 ps and then to 100 K, and relaxed it. r²SCAN in our DFT code at 500 eV (PAW, Γ point, dipole correction) then relaxed it for up to 12 steps, towards 0.12 eV/Å. Atoms tagged 0 stayed where the potentials put them, and those tagged 2 moved as one body. The undoped stacks' and crystalline oxides' values were calculated beforehand in our DFT code, with the same PAW files. A threshold shift is the vacuum step of a blank, which is the same stack with a layer of HfO₂, less this stack's. The learned potential is poor for open 4f shells, so it melted Y in place of Dy, and only the DFT relaxation tells the two apart. There Dy is trivalent, with its 4f electrons held in the core, so their levels are left out of the gap.", "check_against_measurements": "This method missed its check: for six elements, differences between mean shifts were 0.32 V off, where 0.25 was allowed and predicting no change gives 0.44. That supports a large change's direction, and not its size. The other quantities are unchecked. Measured with Dy alone, in other stacks: about −0.25 V from a 1 nm cap, of which an unknown share reached the interface (Van Elshocht et al., Journal of Vacuum Science and Technology B 27, 209, 2009). Measured with Sc alone, in other stacks: −0.05 V for a whole film of its oxide, with fixed charge taken out (Adachi et al., ECS Transactions 11(4), 157, 2007).", "limits": "There is no silicon channel, gate metal or fixed charge, and the layer was put at the interface by hand. The potentials have no explicit long-range electrostatics. PET-MAD's energies favour large dipoles more than r²SCAN's do, so it probably exaggerates differences between layers. The slab's free faces can set its gap. The melt's height is fixed by an assumed volume for each oxide, which the added thickness mostly repeats.", "note": "This is one small glass. Its step scatters from glass to glass by 0.6 to 1.2 V, depending on the layer, so only the mean of many is a prediction. A state's shares are as our DFT code divides it among the atoms, and another division would give other shares.", "caution": "Some of these results are doubtful; see the notes after them.", "zero_of_the_shifts": "The blank only adds HfO₂ to HfO₂, which should shift nothing, yet its vacuum step lies 0.26 ± 0.05 V from that of the stack with no layer, for an unknown cause. So the zero of these shifts is unsure by about that much, and those from the blank were mostly more negative than the measured ones.", "threshold_shift_of_all_cells_V": {"mean": -0.432, "standard_error": 0.078, "cells": 127, "mean_from_the_stack_with_no_layer": -0.169}, "r2SCAN": {"vacuum_step_hafnia_less_silica_eV": -1.587, "slab_gap_eV": 3.743, "highest_filled_state_shares": {"O": 0.94, "Si": 0.02, "Hf": 0.01, "Dy": 0.03, "Sc": 0.0}, "lowest_empty_state_shares": {"O": 0.43, "Si": 0.0, "Hf": 0.56, "Dy": 0.0, "Sc": 0.02}, "threshold_shift_V": 0.561, "largest_force_left_eV_per_angstrom": 0.08, "dopants": {"Dy": {"effective_coordination_number": 4.91, "oxygen_bond_angstrom": 2.23, "share_of_its_oxygens_on_Si": 0.52, "share_of_its_oxygens_on_Hf": 0.56}, "Sc": {"effective_coordination_number": 4.48, "oxygen_bond_angstrom": 2.035, "share_of_its_oxygens_on_Si": 0.44, "share_of_its_oxygens_on_Hf": 0.67}}, "Si_O_Si_bridges": 40, "oxygens_on_one_Si": 16, "O_O_bonds": 0}, "structure_from_the_learned_potentials": {"cell_angstrom": [10.5, 10.5, 29.0], "elements": "O Si O Si O O O O O O Si O Si O O O O Si O Si O O O Si O O Si O O O O Si Si Si O O Si O Si O O O O O O O Si Si Si O Si O Si Si O Si O O O O Si O Si Si O O O O O O Si O O Hf O O O O O O O Hf O O Hf O O Hf Hf Hf Hf O O O O O Hf O O O O O Hf O Hf Hf Hf O Hf O Hf Hf O O O Hf O Hf Hf O O O O Hf O O O O O O Hf O O Hf O O Hf O O Hf Hf O O O Dy Dy Dy O O O Dy O Dy Sc O O O O O O O Dy Sc O", "tags": "10001100010110110101101110011001111100011100111000100111100001000000010011211212221112221112221121211221212112211211211221221222211222112112221111111111111111111111", "positions_angstrom": [[1.519, 3.381, 10.005], [8.499, 0.38, 6.428], [6.005, 5.307, 8.02], [9.253, 5.872, 6.963], [8.524, 2.635, 11.34], [6.771, 3.738, 10.067], [2.183, 1.842, 8.209], [8.112, 10.235, 7.871], [0.698, 2.908, 6.288], [6.347, 9.253, 9.715], [9.8, 2.844, 7.135], [9.203, 5.142, 10.221], [1.026, 1.949, 9.325], [5.594, 0.103, 7.402], [4.636, 2.579, 14.276], [8.309, 10.154, 11.234], [1.512, 9.627, 7.877], [7.307, 8.939, 11.063], [10.091, 1.973, 8.472], [9.142, 6.743, 9.884], [4.228, 4.039, 9.543], [7.318, 10.379, 5.416], [6.798, 1.241, 9.529], [2.951, 3.933, 10.509], [5.902, 2.078, 11.918], [7.854, 5.862, 6.131], [1.434, 7.113, 6.114], [0.187, 9.331, 12.715], [2.781, 8.092, 9.822], [1.994, 0.681, 5.848], [9.397, 4.352, 7.502], [0.348, 7.855, 12.241], [10.426, 9.856, 16.431], [4.792, 2.997, 12.702], [10.315, 6.782, 13.341], [4.591, 6.986, 11.395], [5.011, 2.874, 6.213], [5.503, 6.865, 5.913], [4.252, 7.87, 5.92], [7.796, 7.373, 10.574], [2.004, 7.439, 12.249], [0.942, 0.827, 10.407], [9.069, 6.907, 8.226], [4.816, 9.271, 5.205], [10.368, 7.481, 10.682], [2.529, 5.462, 10.957], [8.937, 4.284, 11.574], [2.5, 8.381, 8.269], [2.096, 2.129, 6.604], [8.59, 2.023, 6.406], [3.065, 7.059, 11.037], [5.71, 4.23, 5.632], [5.738, 3.947, 8.896], [0.412, 2.077, 15.002], [0.584, 2.533, 19.515], [7.016, 2.252, 10.741], [0.571, 5.362, 15.382], [1.685, 7.072, 7.733], [0.053, 6.23, 5.995], [9.991, 10.393, 6.122], [1.025, 9.971, 6.347], [3.372, 3.095, 11.862], [6.66, 10.376, 8.583], [6.28, 5.552, 6.419], [3.852, 8.416, 7.387], [5.303, 1.534, 5.331], [3.381, 3.003, 6.179], [5.571, 2.79, 7.758], [1.128, 8.597, 5.519], [0.573, 1.98, 13.439], [5.718, 0.02, 5.778], [2.946, 6.941, 5.428], [6.99, 4.068, 15.363], [7.769, 6.228, 18.004], [6.446, 9.241, 21.975], [10.195, 4.224, 12.565], [6.498, 10.243, 18.125], [6.444, 3.994, 21.977], [4.592, 2.455, 19.89], [8.197, 3.668, 23.788], [8.196, 8.919, 23.788], [4.694, 5.108, 22.27], [7.828, 5.054, 12.48], [6.692, 4.596, 18.25], [9.794, 0.94, 19.619], [9.945, 9.242, 21.972], [1.203, 1.226, 23.735], [8.195, 10.357, 22.262], [2.279, 4.552, 16.41], [1.959, 9.386, 18.593], [5.213, 4.859, 14.841], [9.948, 1.267, 21.781], [4.697, 1.226, 23.735], [2.942, 3.995, 21.977], [1.71, 6.146, 17.637], [9.307, 8.866, 15.859], [4.697, 10.356, 22.263], [4.964, 10.213, 20.147], [1.193, 3.666, 23.795], [5.548, 10.039, 15.423], [9.621, 7.278, 18.247], [6.446, 6.518, 21.786], [2.945, 7.772, 23.367], [9.285, 4.587, 17.707], [2.945, 2.519, 23.362], [2.582, 1.911, 19.565], [9.946, 2.521, 23.363], [8.533, 6.458, 15.995], [10.454, 6.984, 16.449], [1.191, 8.919, 23.789], [1.195, 5.106, 22.27], [9.356, 7.761, 20.143], [2.789, 3.475, 18.265], [2.948, 1.272, 21.775], [1.308, 0.143, 20.109], [2.523, 6.462, 19.544], [4.691, 3.666, 23.791], [5.727, 8.636, 18.839], [4.812, 4.02, 18.552], [9.948, 3.991, 21.976], [8.188, 1.229, 23.732], [7.367, 7.716, 19.503], [1.202, 6.478, 23.739], [1.194, 10.358, 22.262], [1.694, 2.763, 15.763], [2.95, 6.522, 21.783], [2.944, 9.246, 21.98], [9.945, 6.518, 21.785], [8.197, 6.478, 23.741], [8.183, 2.073, 19.186], [6.189, 1.196, 19.47], [6.444, 1.268, 21.776], [4.697, 8.915, 23.788], [6.446, 7.77, 23.367], [1.134, 5.196, 20.197], [8.555, 9.939, 20.204], [9.946, 7.774, 23.364], [4.285, 5.453, 19.861], [4.351, 4.716, 16.714], [6.443, 2.52, 23.36], [8.197, 5.108, 22.268], [4.696, 6.475, 23.745], [5.264, 4.553, 12.805], [3.104, 5.121, 14.623], [7.874, 3.019, 17.05], [6.908, 8.416, 15.2], [8.915, 4.844, 14.471], [9.491, 2.786, 15.452], [10.264, 10.44, 17.948], [5.999, 6.602, 14.329], [1.495, 5.284, 13.168], [6.27, 7.493, 17.214], [4.515, 1.149, 16.054], [9.998, 4.283, 19.489], [8.582, 5.627, 20.081], [6.733, 8.47, 12.527], [2.961, 0.605, 18.065], [3.57, 8.19, 18.802], [0.421, 0.522, 15.508], [5.745, 2.199, 17.607], [1.029, 8.002, 19.805], [10.091, 0.702, 11.984], [6.264, 6.478, 12.276], [1.172, 8.769, 16.748]]}, "structure_after_r2SCAN": {"cell_angstrom": [10.5, 10.5, 29.0], "elements": "O Si O Si O O O O O O Si O Si O O O O Si O Si O O O Si O O Si O O O O Si Si Si O O Si O Si O O O O O O O Si Si Si O Si O Si Si O Si O O O O Si O Si Si O O O O O O Si O O Hf O O O O O O O Hf O O Hf O O Hf Hf Hf Hf O O O O O Hf O O O O O Hf O Hf Hf Hf O Hf O Hf Hf O O O Hf O Hf Hf O O O O Hf O O O O O O Hf O O Hf O O Hf O O Hf Hf O O O Dy Dy Dy O O O Dy O Dy Sc O O O O O O O Dy Sc O", "tags": "10001100010110110101101110011001111100011100111000100111100001000000010011211212221112221112221121211221212112211211211221221222211222112112221111111111111111111111", "positions_angstrom": [[1.467, 3.42, 9.93], [8.499, 0.38, 6.428], [6.005, 5.307, 8.02], [9.253, 5.872, 6.963], [8.493, 2.612, 11.309], [6.723, 3.715, 10.099], [2.183, 1.842, 8.209], [8.112, 10.235, 7.871], [0.698, 2.908, 6.288], [6.349, 9.271, 9.732], [9.8, 2.844, 7.135], [9.074, 5.114, 10.092], [1.016, 1.955, 9.309], [5.594, 0.103, 7.402], [4.528, 2.502, 14.134], [8.273, 10.187, 11.308], [1.512, 9.627, 7.877], [7.302, 8.952, 11.075], [10.091, 1.973, 8.472], [9.148, 6.729, 9.881], [4.206, 4.059, 9.468], [7.318, 10.379, 5.416], [6.812, 1.248, 9.481], [2.924, 3.924, 10.41], [5.855, 1.98, 11.859], [7.854, 5.862, 6.131], [1.434, 7.113, 6.114], [0.311, 9.349, 12.57], [2.731, 8.114, 9.828], [1.994, 0.681, 5.848], [9.397, 4.352, 7.502], [0.467, 7.832, 12.294], [10.309, 9.704, 16.035], [4.719, 2.919, 12.578], [10.543, 6.896, 13.583], [4.628, 6.948, 11.208], [5.011, 2.874, 6.213], [5.503, 6.865, 5.913], [4.252, 7.87, 5.92], [7.84, 7.425, 10.561], [2.088, 7.366, 12.25], [0.951, 0.844, 10.403], [9.069, 6.907, 8.226], [4.816, 9.271, 5.205], [10.39, 7.281, 10.815], [2.525, 5.45, 10.872], [8.839, 4.279, 11.449], [2.5, 8.381, 8.269], [2.096, 2.129, 6.604], [8.59, 2.023, 6.406], [3.081, 7.028, 10.977], [5.71, 4.23, 5.632], [5.738, 3.947, 8.896], [0.388, 1.94, 14.842], [0.516, 2.353, 19.193], [6.992, 2.205, 10.725], [0.487, 5.01, 15.164], [1.685, 7.072, 7.733], [0.053, 6.23, 5.995], [9.991, 10.393, 6.122], [1.025, 9.971, 6.347], [3.318, 3.015, 11.717], [6.66, 10.376, 8.583], [6.28, 5.552, 6.419], [3.852, 8.416, 7.387], [5.303, 1.534, 5.331], [3.381, 3.003, 6.179], [5.571, 2.79, 7.758], [1.128, 8.597, 5.519], [0.672, 2.167, 13.3], [5.718, 0.02, 5.778], [2.946, 6.941, 5.428], [6.889, 3.902, 15.162], [7.726, 6.03, 17.644], [6.387, 9.056, 21.62], [10.114, 4.3, 12.4], [6.506, 10.03, 17.814], [6.384, 3.809, 21.621], [4.532, 2.256, 19.627], [8.137, 3.483, 23.432], [8.137, 8.734, 23.433], [4.635, 4.924, 21.914], [7.759, 5.022, 12.399], [6.642, 4.397, 17.987], [9.743, 0.752, 19.259], [9.885, 9.057, 21.616], [1.143, 1.041, 23.379], [8.135, 10.172, 21.906], [2.21, 4.343, 16.233], [1.861, 9.21, 18.188], [5.132, 4.767, 14.699], [9.889, 1.083, 21.425], [4.637, 1.041, 23.379], [2.883, 3.81, 21.622], [1.648, 5.994, 17.306], [9.101, 8.79, 15.548], [4.637, 10.171, 21.907], [4.89, 10.003, 19.796], [1.134, 3.481, 23.44], [5.297, 9.894, 15.241], [9.584, 7.082, 17.839], [6.386, 6.333, 21.43], [2.885, 7.587, 23.011], [9.17, 4.347, 17.341], [2.885, 2.334, 23.006], [2.52, 1.713, 19.272], [9.886, 2.337, 23.007], [8.487, 6.275, 15.644], [10.402, 6.825, 15.944], [1.131, 8.734, 23.434], [1.136, 4.922, 21.914], [9.316, 7.562, 19.74], [2.739, 3.33, 18.061], [2.888, 1.087, 21.419], [1.245, -0.048, 19.751], [2.48, 6.32, 19.201], [4.632, 3.481, 23.435], [5.678, 8.434, 18.472], [4.774, 3.845, 18.329], [9.889, 3.806, 21.62], [8.129, 1.044, 23.377], [7.314, 7.515, 19.141], [1.142, 6.294, 23.383], [1.134, 10.173, 21.906], [1.626, 2.46, 15.764], [2.89, 6.337, 21.427], [2.884, 9.062, 21.624], [9.885, 6.333, 21.43], [8.138, 6.293, 23.385], [8.095, 1.85, 18.894], [6.112, 0.98, 19.15], [6.384, 1.084, 21.421], [4.637, 8.731, 23.433], [6.387, 7.585, 23.011], [1.083, 5.047, 19.847], [8.543, 9.729, 19.836], [9.886, 7.589, 23.009], [4.256, 5.312, 19.583], [4.274, 4.611, 16.547], [6.384, 2.336, 23.004], [8.138, 4.923, 21.912], [4.636, 6.29, 23.389], [5.198, 4.47, 12.649], [3.032, 4.9, 14.456], [7.739, 2.758, 16.806], [6.753, 8.388, 14.94], [8.849, 4.53, 14.356], [9.392, 2.491, 15.262], [10.267, 10.334, 17.547], [5.831, 6.527, 14.165], [1.47, 5.143, 13.028], [6.198, 7.283, 16.88], [4.256, 1.027, 15.831], [9.97, 4.12, 19.109], [8.557, 5.45, 19.702], [6.697, 8.429, 12.508], [2.9, 0.431, 17.748], [3.486, 8.028, 18.419], [0.298, 0.314, 15.02], [5.616, 1.993, 17.33], [0.981, 7.84, 19.442], [10.118, 0.723, 11.983], [6.218, 6.408, 12.19], [1.059, 8.615, 16.326]]}, "notes_on_the_results": {"known_limit": "Where our DFT code holds a lanthanide's 4f shell in the core, it uses pslibrary's PAW files with an added f projector. That projector was set by agreement with VASP, so a repeat in VASP isn't wholly independent. "}, "run_times": ["melt and quench of 2 cells with the learned potential PET-MAD, 64 runs (164 atoms): 2,870 to 5,125 s each on 4 vCPUs (AMD EPYC).", "r²SCAN relaxation in our DFT code, 128 runs (164 atoms): 122 to 1,159 s each on 16 vCPUs (AMD EPYC, Intel Xeon).", "HSE06 single point in our DFT code, 4 runs (164 atoms): 461 to 818 s each on 16 vCPUs (AMD EPYC, Intel Xeon)."]}